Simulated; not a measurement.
{"material": "Y₃Si₅ on InGaP₂(001)", "family": "semiconductors under one contact", "design": {"semiconductor": "InGaP2", "face": "(001)", "contact": "Y3Si5"}, "name": "Y₃Si₅ on InGaP₂(001)", "semiconductor": "InGaP2", "semiconductor_face": "(001)", "contact": "Y3Si5", "contact_structure": "AlB₂ type with ordered vacancies", "contact_space_group": "P-62m", "spin": "none, so any magnetic order is left out", "terminating_element": null, "segregated_element": null, "method": "Periodic cells of alternating semiconductor and contact, each with two interfaces and its own orientation of the contact, which takes the strain. The learned potential PET-MAD chose each cell's endings and arrangement. Our DFT code then relaxed all but the semiconductor's middle in r²SCAN (PAW, 480 eV). A barrier joins r²SCAN's Fermi level to the bulk's HSE06 band edges through the electrostatic potential in that middle, with spin–orbit coupling in the valence edge. It and the interface energy are means of the cell's two interfaces. The interface energy is against the bulk semiconductor and the strained contact, whose strain energy is the learned potential's, at the chemical potentials given, which are in the middle of any range that is left free, and against the pure element for any added atoms. That with no reservoir has each cell at the potentials that favour it least, of those that the two crystals allow with the difference between the two mixed elements held as given. A relaxation has settled once its forces are under 0.12 eV/Å and the next step promises under 0.03 eV, or once they are under 0.35 eV/Å and two steps have gained under 0.03 eV.", "check_against_measurements": {"summary": "The calculated electron barriers were compared with 84 published values, for cleanly laid metals and a few silicides on 16 semiconductors, and their difference between two semiconductors under one contact was 0.42 eV off (root mean square), or 0.38 eV without two partly finished cases. Diamond, SiC, GaN and ZnO were then set aside, as their barriers had been 0.6 to 1.2 eV off in separate checks of changing the contact, and on the other eleven it was 0.30 eV off, against 0.58 eV for predicting none, with barriers that were 0.16 eV too low on average, and nearly 0.4 eV on ZnS, ZnTe and CdTe. The difference between two contacts on one III–V crystal was worse than predicting none, and so was that between two nitrides or other such compounds on Si or Ge. On Ge, counting a later comparison, six of the seven contacts that were calculated under 0.35 eV measure 0.49 to 0.60. The ordered alloys, InAs, GaSb, AlSb, AlP, BP, BAs, BeTe, CdSe, the polar faces of CdS, compound contacts on any of these but Si and Ge, hole barriers, interface energies and the effect of changing the face are unchecked.", "properties": {"electron barrier": {"bar": "missed, with an error in a change of 0.42 eV, against a bar of 0.40 and 1.50 for predicting no change, once two partly finished cases are counted", "least_change_taken_as_resolved": "0.45 eV"}}, "failed": {"a barrier's change between two contacts on one III–V crystal": "an error in a change of 0.22 eV, against a bar of 0.40 and 0.17 for predicting no change", "a barrier's change between two nitrides or other such compounds on Si or Ge": "an error in a change of 0.36 eV, against a bar of 0.40 and 0.26 for predicting no change"}}, "notes": ["every interface is clean and at 0 K; the search lets the outer 3 to 4 Å of each crystal mix, which for a reactive metal can take up most or all of the contact, as that may be only 11 Å thick", "the search is short and can miss the lowest arrangement, and the barriers have no image lowering or band bending", "the k-mesh is shifted to leave out the zone's centre, so states at a band's very edge aren't sampled; a negative barrier means that the Fermi level lies in the band, and its size is rough", "VASP supplied the band edges' small steps from the k-mesh to the true extrema, and the spin–orbit shift", "the two mixed elements' chemical potentials differ as the energies of formation of InP and GaP do, or as nearly as the contact allows", "InGaP₂ is an ordered crystal, which stands for the alloy with equal parts"], "caution": "Some of these results are doubtful; see the notes after them.", "electron_barrier_eV": 0.17, "hole_barrier_eV": 1.56, "hse06_band_gap_eV": 1.73, "interface_energy_J_per_m2": -0.41, "interface_energy_with_no_reservoir_J_per_m2": 0.41, "values_are": "means over the cells", "cells_without_a_result": 0, "barrier_standard_error_eV": 0.15, "barrier_standard_error_is": "from the difference between a cell's two interfaces", "chemical_potentials_against_the_elements_eV": {"In": -0.35, "Ga": -0.64, "P": -0.35, "Y": -0.96, "Si": -0.58}, "cells": [{"contact_face": "(11-20)", "contact_strains_percent": [4.4, -3.9], "area_angstrom2": 96.1, "formula": "Ga24In24P54Si36Y30", "electron_barrier_eV": 0.24, "hole_barrier_eV": 1.49, "interface_energy_J_per_m2": -0.48, "rough_electron_barriers_at_the_semiconductors_upper_and_lower_faces_from_the_field_in_its_middle_eV": [-0.05, 0.54], "k_mesh": [4, 2, 1], "largest_force_eV_per_angstrom": 0.082, "relaxation_settled": true, "thickest_mixed_layer_angstrom": 1.1, "contact_atoms": 66, "contact_atoms_over_3.6_angstrom_from_the_semiconductors": 46, "structure_from_the_learned_potential": {"lattice_angstrom": [[8.004, 0.0, 0.0], [0.0, 12.006, 0.0], [-0.003, -3.969, 38.719]], "species": ["Si", "Si", "Si", "Si", "Si", "Si", "Si", "Si", "P", "Y", "Y", "Y", "Y", "Y", "Y", "P", "P", "P", "P", "P", "In", "In", "In", "In", "In", "In", "P", "P", "P", "P", "P", "P", "Ga", "Ga", "Ga", "Ga", "Ga", "Ga", "P", "P", "P", "P", "P", "P", "In", "In", "In", "In", "In", "In", "P", "P", "P", "P", "P", "P", "Ga", "Ga", "Ga", "Ga", "Ga", "Ga", "P", "P", "P", "P", "P", "P", "In", "In", "In", "In", "In", "In", "P", "P", "P", "P", "P", "P", "Ga", "Ga", "Ga", "Ga", "Ga", "Ga", "P", "P", "P", "P", "P", "P", "In", "In", "In", "In", "In", "In", "P", "P", "P", "P", "P", "P", "Ga", "Ga", "Ga", "Ga", "Ga", "Ga", "P", "P", "P", "P", "P", "P", "Y", "Y", "Y", "Y", "Y", "Y", "Si", "Si", "Si", "Si", "Si", "Si", "Si", "Si", "Y", "Y", "Y", "Y", "Y", "Y", "Si", "Si", "Si", "Si", "Si", "Si", "Si", "Si", "Si", "Si", "Y", "Y", "Y", "Y", "Y", "Y", "Si", "Si", "Si", "Si", "Si", "Si", "Si", "Si", "Si", "Si", "Y", "Y", "Y", "Y", "Y", "Y"], "cartesian_positions_angstrom": [[6.002, 1.968, -17.039], [2.001, 1.934, -16.807], [6.003, 9.94, -14.785], [6.003, 5.964, -14.729], [2.002, 9.672, -14.682], [2.001, 6.176, -14.686], [6.002, 1.987, -14.731], [2.001, -0.012, -13.827], [2.002, 4.01, -13.691], [7.964, 10.016, -12.626], [4.04, 10.019, -12.627], [3.993, 6.029, -12.586], [8.011, 6.026, -12.582], [0.039, 1.946, -12.615], [3.956, 1.949, -12.616], [2.001, 8.087, -11.935], [6.003, 8.001, -11.602], [6.004, 0.026, -11.609], [6.002, 3.998, -11.607], [2.002, 11.905, -11.55], [2.008, 5.717, -9.992], [2.001, 2.494, -10.027], [2.001, 9.657, -9.863], [6.003, 10.01, -9.821], [6.003, 5.995, -9.774], [6.002, 2.031, -9.788], [0.068, 2.018, -8.364], [3.934, 2.02, -8.364], [3.979, 9.998, -8.33], [3.95, 6.017, -8.326], [0.056, 6.014, -8.331], [0.023, 9.997, -8.331], [0.028, 0.029, -7.036], [0.004, 4.005, -7.012], [0.004, 7.995, -7.003], [3.98, 12.036, -7.036], [4.005, 4.007, -7.01], [4.006, 7.997, -7.001], [6.006, 0.0, -5.757], [6.007, 4.001, -5.724], [6.008, 8.002, -5.721], [2.004, 12.005, -5.722], [2.004, 4.001, -5.72], [2.005, 8.007, -5.718], [6.003, 10.005, -4.164], [6.003, 2.001, -4.164], [6.003, 6.003, -4.164], [2.001, 10.005, -4.164], [2.001, 2.001, -4.164], [2.001, 6.003, -4.164], [8.004, 10.005, -2.616], [0.0, 2.001, -2.616], [0.0, 6.003, -2.616], [4.002, 10.005, -2.616], [4.002, 2.001, -2.616], [4.002, 6.003, -2.616], [0.0, 0.0, -1.308], [0.0, 4.002, -1.308], [0.0, 8.004, -1.308], [4.002, 12.006, -1.308], [4.002, 4.002, -1.308], [4.002, 8.004, -1.308], [6.003, 0.0, 0.0], [6.003, 4.002, 0.0], [6.003, 8.004, 0.0], [2.001, 12.006, 0.0], [2.001, 4.002, 0.0], [2.001, 8.004, 0.0], [6.003, 10.005, 1.549], [6.003, 2.001, 1.549], [6.003, 6.003, 1.549], [2.001, 10.005, 1.549], [2.001, 2.001, 1.549], [2.001, 6.003, 1.549], [8.004, 10.005, 3.098], [0.0, 2.001, 3.098], [0.0, 6.003, 3.098], [4.002, 10.005, 3.098], [4.002, 2.001, 3.098], [4.002, 6.003, 3.098], [0.0, 0.0, 4.406], [0.0, 4.002, 4.406], [0.0, 8.004, 4.406], [4.002, 12.006, 4.406], [4.002, 4.002, 4.406], [4.002, 8.004, 4.406], [6.004, 0.006, 5.733], [6.004, 3.987, 5.726], [6.004, 7.997, 5.737], [2.001, 11.99, 5.732], [2.002, 3.998, 5.732], [2.002, 8.006, 5.727], [1.997, 1.989, 7.241], [1.998, 6.011, 7.242], [6.0, 5.982, 7.243], [5.998, 2.003, 7.269], [5.999, 10.011, 7.245], [1.996, 9.994, 7.268], [8.01, 1.986, 8.831], [3.987, 1.988, 8.833], [-0.002, 5.984, 8.826], [3.997, 5.982, 8.827], [4.006, 9.999, 8.833], [7.991, 9.997, 8.835], [4.138, 7.989, 10.08], [7.867, 7.987, 10.085], [3.99, -0.007, 10.129], [0.156, 3.986, 10.098], [8.008, -0.007, 10.129], [3.844, 3.985, 10.103], [2.0, 7.994, 11.486], [6.002, 3.978, 11.5], [5.999, 0.016, 11.634], [1.997, 11.962, 11.658], [5.997, 7.962, 11.658], [1.995, 4.001, 11.688], [7.923, 9.991, 12.633], [4.07, 9.992, 12.634], [3.987, 6.001, 12.683], [0.002, 6.003, 12.685], [0.043, 1.972, 12.682], [3.946, 1.973, 12.681], [5.996, 3.974, 13.78], [1.995, 8.103, 13.793], [1.995, 10.428, 14.613], [6.0, 10.007, 14.828], [5.997, 6.126, 14.846], [5.999, 1.821, 14.822], [1.996, 5.921, 14.823], [1.998, 1.917, 14.859], [3.96, 3.973, 15.904], [8.035, 3.974, 15.902], [4.004, 7.973, 15.987], [7.99, 7.975, 15.986], [4.011, 0.027, 16.024], [7.986, 0.027, 16.024], [5.995, 9.989, 17.122], [1.994, 9.976, 16.981], [5.996, 2.316, 17.197], [1.996, 2.16, 17.191], [5.998, 5.626, 17.206], [1.996, 5.786, 17.194], [6.0, 12.092, 18.197], [1.998, 12.004, 18.218], [5.999, 7.877, 18.17], [1.996, 7.956, 18.192], [3.982, 9.99, 19.376], [8.016, 9.99, 19.374], [3.982, 1.971, 19.382], [8.015, 1.971, 19.381], [3.988, 6.011, 19.375], [8.009, 6.01, 19.374], [5.998, 3.978, 20.209], [1.997, 4.002, 20.281], [6.0, 7.979, 20.496], [1.997, 8.02, 20.54], [6.0, 12.026, 20.518], [1.998, 11.952, 20.566], [5.999, 5.905, 21.626], [1.996, 5.948, 21.676], [5.998, 2.067, 21.669], [1.995, 2.051, 21.669], [4.044, 3.988, 22.716], [7.953, 3.988, 22.718], [4.047, 7.958, 22.771], [7.949, 7.958, 22.77], [3.996, 0.033, 22.804], [8.002, 0.03, 22.803]]}, "structure_relaxed_in_r2scan": {"lattice_angstrom": [[8.004, 0.0, 0.0], [0.0, 12.006, 0.0], [-0.004, -3.947, 38.726]], "species": ["Si", "Si", "Si", "Si", "Si", "Si", "Si", "Si", "P", "Y", "Y", "Y", "Y", "Y", "Y", "P", "P", "P", "P", "P", "In", "In", "In", "In", "In", "In", "P", "P", "P", "P", "P", "P", "Ga", "Ga", "Ga", "Ga", "Ga", "Ga", "P", "P", "P", "P", "P", "P", "In", "In", "In", "In", "In", "In", "P", "P", "P", "P", "P", "P", "Ga", "Ga", "Ga", "Ga", "Ga", "Ga", "P", "P", "P", "P", "P", "P", "In", "In", "In", "In", "In", "In", "P", "P", "P", "P", "P", "P", "Ga", "Ga", "Ga", "Ga", "Ga", "Ga", "P", "P", "P", "P", "P", "P", "In", "In", "In", "In", "In", "In", "P", "P", "P", "P", "P", "P", "Ga", "Ga", "Ga", "Ga", "Ga", "Ga", "P", "P", "P", "P", "P", "P", "Y", "Y", "Y", "Y", "Y", "Y", "Si", "Si", "Si", "Si", "Si", "Si", "Si", "Si", "Y", "Y", "Y", "Y", "Y", "Y", "Si", "Si", "Si", "Si", "Si", "Si", "Si", "Si", "Si", "Si", "Y", "Y", "Y", "Y", "Y", "Y", "Si", "Si", "Si", "Si", "Si", "Si", "Si", "Si", "Si", "Si", "Y", "Y", "Y", "Y", "Y", "Y"], "cartesian_positions_angstrom": [[6.004, 1.94, -17.022], [2.001, 1.914, -16.799], [6.004, 9.929, -14.74], [6.004, 5.928, -14.712], [2.001, 9.724, -14.719], [2.001, 6.152, -14.687], [6.004, 1.981, -14.724], [2.002, 0.029, -13.894], [2.001, 3.98, -13.701], [8.02, 9.982, -12.627], [3.988, 9.982, -12.627], [3.972, 5.987, -12.574], [8.035, 5.987, -12.574], [0.068, 1.87, -12.631], [3.935, 1.87, -12.63], [2.002, 8.004, -11.742], [6.003, 7.974, -11.637], [6.003, 0.013, -11.617], [6.003, 3.978, -11.578], [2.001, 11.848, -11.585], [2.003, 5.69, -9.984], [2.002, 2.513, -10.085], [2.002, 9.75, -9.847], [6.004, 9.991, -9.885], [6.003, 5.988, -9.814], [6.004, 2.011, -9.812], [0.076, 2.024, -8.368], [3.928, 2.024, -8.367], [4.006, 10.005, -8.324], [3.96, 6.024, -8.322], [0.044, 6.023, -8.323], [-0.003, 10.004, -8.324], [0.02, 0.039, -7.047], [-0.008, 4.006, -7.031], [-0.006, 7.998, -7.013], [3.984, 12.046, -7.047], [4.012, 4.006, -7.031], [4.01, 7.998, -7.012], [6.004, 0.004, -5.735], [6.004, 4.003, -5.709], [6.004, 8.009, -5.698], [2.002, 12.006, -5.711], [2.002, 4.003, -5.712], [2.002, 8.008, -5.707], [6.003, 10.005, -4.164], [6.003, 2.001, -4.164], [6.003, 6.003, -4.164], [2.001, 10.005, -4.164], [2.001, 2.001, -4.164], [2.001, 6.003, -4.164], [8.004, 10.005, -2.616], [0.0, 2.001, -2.616], [0.0, 6.003, -2.616], [4.002, 10.005, -2.616], [4.002, 2.001, -2.616], [4.002, 6.003, -2.616], [0.0, 0.0, -1.308], [0.0, 4.002, -1.308], [0.0, 8.004, -1.308], [4.002, 12.006, -1.308], [4.002, 4.002, -1.308], [4.002, 8.004, -1.308], [6.003, 0.0, 0.0], [6.003, 4.002, 0.0], [6.003, 8.004, 0.0], [2.001, 12.006, 0.0], [2.001, 4.002, 0.0], [2.001, 8.004, 0.0], [6.003, 10.005, 1.549], [6.003, 2.001, 1.549], [6.003, 6.003, 1.549], [2.001, 10.005, 1.549], [2.001, 2.001, 1.549], [2.001, 6.003, 1.549], [8.004, 10.005, 3.098], [0.0, 2.001, 3.098], [0.0, 6.003, 3.098], [4.002, 10.005, 3.098], [4.002, 2.001, 3.098], [4.002, 6.003, 3.098], [0.0, 0.0, 4.406], [0.0, 4.002, 4.406], [0.0, 8.004, 4.406], [4.002, 12.006, 4.406], [4.002, 4.002, 4.406], [4.002, 8.004, 4.406], [6.003, 0.002, 5.723], [6.003, 3.993, 5.709], [6.003, 8.0, 5.724], [2.001, 11.992, 5.723], [2.001, 4.0, 5.721], [2.001, 8.006, 5.713], [1.999, 1.992, 7.263], [1.999, 6.011, 7.261], [6.001, 5.985, 7.259], [6.001, 2.007, 7.276], [6.0, 10.006, 7.272], [1.998, 9.99, 7.283], [8.006, 1.996, 8.821], [3.995, 1.996, 8.821], [-0.003, 5.99, 8.82], [4.0, 5.991, 8.82], [4.003, 9.998, 8.834], [7.998, 9.998, 8.834], [4.128, 7.99, 10.106], [7.872, 7.99, 10.106], [3.994, 0.004, 10.144], [0.126, 3.987, 10.118], [8.007, 0.003, 10.144], [3.87, 3.987, 10.118], [1.998, 7.991, 11.54], [6.0, 3.994, 11.526], [6.001, 0.019, 11.602], [1.999, 11.988, 11.633], [6.0, 7.978, 11.613], [1.998, 3.994, 11.628], [7.953, 9.997, 12.644], [4.048, 9.996, 12.644], [3.999, 6.002, 12.684], [-0.002, 6.002, 12.684], [0.036, 1.982, 12.712], [3.961, 1.983, 12.712], [6.002, 3.974, 13.805], [1.999, 8.098, 13.818], [1.998, 10.44, 14.629], [6.0, 9.938, 14.782], [6.0, 6.174, 14.82], [6.0, 1.794, 14.829], [1.998, 5.869, 14.794], [1.998, 1.935, 14.852], [3.99, 3.987, 15.935], [8.01, 3.987, 15.935], [3.988, 7.972, 15.999], [8.013, 7.972, 16.0], [4.012, 0.02, 16.038], [7.987, 0.019, 16.037], [6.0, 9.986, 17.057], [1.998, 10.004, 16.962], [6.0, 2.235, 17.187], [1.998, 2.173, 17.171], [6.0, 5.742, 17.192], [1.999, 5.827, 17.162], [6.0, 12.053, 18.182], [1.997, 12.024, 18.197], [5.999, 7.919, 18.164], [1.998, 7.966, 18.19], [4.001, 9.984, 19.373], [8.0, 9.984, 19.373], [3.982, 1.936, 19.409], [8.017, 1.936, 19.409], [3.987, 6.037, 19.402], [8.013, 6.036, 19.402], [6.0, 3.976, 20.267], [1.998, 3.987, 20.306], [6.001, 7.975, 20.474], [1.998, 8.024, 20.532], [6.0, 12.011, 20.497], [1.998, 11.947, 20.544], [6.0, 5.922, 21.676], [1.997, 5.946, 21.677], [6.0, 2.037, 21.702], [1.998, 2.031, 21.68], [4.033, 3.983, 22.708], [7.966, 3.983, 22.708], [4.05, 7.957, 22.726], [7.95, 7.957, 22.727], [3.993, 0.021, 22.78], [8.007, 0.022, 22.78]]}}, {"contact_face": "(11-20)", "contact_strains_percent": [4.4, -3.9], "area_angstrom2": 96.1, "formula": "Ga24In24P54Si37Y30", "electron_barrier_eV": 0.1, "hole_barrier_eV": 1.63, "interface_energy_J_per_m2": -0.34, "rough_electron_barriers_at_the_semiconductors_upper_and_lower_faces_from_the_field_in_its_middle_eV": [0.0, 0.2], "k_mesh": [4, 2, 1], "largest_force_eV_per_angstrom": 0.091, "relaxation_settled": true, "thickest_mixed_layer_angstrom": 0.0, "contact_atoms": 67, "contact_atoms_over_3.6_angstrom_from_the_semiconductors": 44, "structure_from_the_learned_potential": {"lattice_angstrom": [[0.0, 8.004, 0.0], [-12.006, 0.0, 0.0], [-0.077, 3.984, 38.822]], "species": ["Si", "Si", "Si", "Si", "Si", "Si", "Si", "Si", "Si", "Y", "Y", "Y", "Y", "Y", "Y", "P", "P", "P", "P", "P", "P", "In", "In", "In", "In", "In", "In", "P", "P", "P", "P", "P", "P", "Ga", "Ga", "Ga", "Ga", "Ga", "Ga", "P", "P", "P", "P", "P", "P", "In", "In", "In", "In", "In", "In", "P", "P", "P", "P", "P", "P", "Ga", "Ga", "Ga", "Ga", "Ga", "Ga", "P", "P", "P", "P", "P", "P", "In", "In", "In", "In", "In", "In", "P", "P", "P", "P", "P", "P", "Ga", "Ga", "Ga", "Ga", "Ga", "Ga", "P", "P", "P", "P", "P", "P", "In", "In", "In", "In", "In", "In", "P", "P", "P", "P", "P", "P", "Ga", "Ga", "Ga", "Ga", "Ga", "Ga", "P", "P", "P", "P", "P", "P", "Y", "Y", "Y", "Y", "Y", "Y", "Si", "Si", "Si", "Si", "Si", "Si", "Si", "Si", "Y", "Y", "Y", "Y", "Y", "Y", "Si", "Si", "Si", "Si", "Si", "Si", "Si", "Si", "Si", "Si", "Y", "Y", "Y", "Y", "Y", "Y", "Si", "Si", "Si", "Si", "Si", "Si", "Si", "Si", "Si", "Si", "Y", "Y", "Y", "Y", "Y", "Y"], "cartesian_positions_angstrom": [[-7.939, 4.004, -16.869], [-7.963, 8.004, -15.126], [-3.984, 4.005, -14.93], [0.009, 4.003, -14.87], [-3.664, 8.005, -14.834], [-0.24, 8.006, -14.834], [-9.714, 4.001, -14.032], [-10.016, 8.002, -13.902], [-5.934, 8.005, -13.869], [-3.962, 2.041, -12.763], [-3.961, 5.968, -12.763], [-8.025, 6.055, -12.765], [-8.028, 1.947, -12.761], [-11.939, 5.974, -12.731], [-11.938, 2.03, -12.728], [-6.016, 4.005, -11.839], [-1.967, 8.007, -11.771], [-1.958, 4.005, -11.709], [-9.976, 4.004, -11.596], [-9.951, -0.002, -11.537], [-5.978, 8.005, -11.539], [-1.989, 1.981, -9.942], [-1.988, 6.037, -9.941], [-6.006, 5.853, -9.906], [-6.008, 2.163, -9.908], [-10.008, 2.036, -9.788], [-10.006, 5.976, -9.786], [-3.991, 5.998, -8.392], [-3.993, 2.017, -8.393], [-7.97, 2.022, -8.326], [-7.968, 5.994, -8.324], [-0.04, 2.001, -8.33], [-0.039, 6.01, -8.33], [-7.981, 8.012, -7.011], [-7.992, 4.008, -6.981], [-4.013, 8.011, -7.059], [-3.986, 4.008, -7.039], [-0.009, 0.005, -7.002], [-12.02, 4.007, -7.008], [-9.996, 8.004, -5.741], [-10.009, 4.002, -5.732], [-5.987, 8.004, -5.737], [-5.979, 4.002, -5.734], [-2.02, 8.004, -5.744], [-2.006, 4.002, -5.73], [-10.005, 6.003, -4.164], [-10.005, 2.001, -4.164], [-6.003, 6.003, -4.164], [-6.003, 2.001, -4.164], [-2.001, 6.003, -4.164], [-2.001, 2.001, -4.164], [-8.004, 6.003, -2.616], [-8.004, 2.001, -2.616], [-4.002, 6.003, -2.616], [-4.002, 2.001, -2.616], [0.0, 6.003, -2.616], [-12.006, 2.001, -2.616], [-8.004, 8.004, -1.308], [-8.004, 4.002, -1.308], [-4.002, 8.004, -1.308], [-4.002, 4.002, -1.308], [0.0, 0.0, -1.308], [-12.006, 4.002, -1.308], [-10.005, 8.004, 0.0], [-10.005, 4.002, 0.0], [-6.003, 8.004, 0.0], [-6.003, 4.002, 0.0], [-2.001, 8.004, 0.0], [-2.001, 4.002, 0.0], [-10.005, 6.003, 1.549], [-10.005, 2.001, 1.549], [-6.003, 6.003, 1.549], [-6.003, 2.001, 1.549], [-2.001, 6.003, 1.549], [-2.001, 2.001, 1.549], [-8.004, 6.003, 3.098], [-8.004, 2.001, 3.098], [-4.002, 6.003, 3.098], [-4.002, 2.001, 3.098], [0.0, 6.003, 3.098], [-12.006, 2.001, 3.098], [-8.004, 8.004, 4.406], [-8.004, 4.002, 4.406], [-4.002, 8.004, 4.406], [-4.002, 4.002, 4.406], [0.0, 0.0, 4.406], [-12.006, 4.002, 4.406], [-10.007, 7.998, 5.727], [-10.006, 3.996, 5.746], [-6.001, 7.998, 5.746], [-6.0, 3.996, 5.726], [-2.0, 7.999, 5.723], [-2.001, 3.997, 5.724], [-2.004, 5.999, 7.238], [-2.005, 1.997, 7.238], [-5.992, 2.008, 7.256], [-5.992, 5.986, 7.257], [-10.023, 1.984, 7.258], [-10.024, 6.01, 7.257], [-8.007, 1.988, 8.827], [-8.008, 5.987, 8.827], [-0.018, 5.986, 8.837], [-3.992, 5.992, 8.834], [-3.992, 1.984, 8.835], [-0.019, 1.99, 8.836], [-7.826, 7.991, 10.078], [-8.184, 3.988, 10.084], [-3.795, 3.989, 10.086], [-0.21, 7.991, 10.089], [-0.043, 3.989, 10.128], [-3.967, 7.99, 10.127], [-5.99, 3.993, 11.473], [-10.022, 7.995, 11.474], [-10.024, 3.988, 11.652], [-5.991, 7.991, 11.652], [-2.009, 3.988, 11.699], [-2.002, 7.99, 11.698], [-8.01, 1.986, 12.613], [-8.01, 5.989, 12.612], [-4.029, 1.948, 12.663], [-11.99, 2.016, 12.659], [-11.99, 5.956, 12.661], [-4.028, 6.023, 12.663], [-9.988, 7.988, 13.793], [-6.037, 3.985, 13.79], [-8.294, 3.986, 14.673], [-7.728, 7.988, 14.665], [-3.85, 3.984, 14.759], [-0.172, 7.987, 14.765], [-0.005, 3.984, 14.822], [-4.011, 7.986, 14.836], [-2.01, 1.992, 15.963], [-2.01, 5.977, 15.964], [-10.064, 1.981, 15.976], [-10.064, 5.989, 15.976], [-5.962, 1.989, 15.978], [-5.964, 5.979, 15.976], [-7.994, 3.984, 17.023], [-8.032, 7.987, 17.018], [-0.184, 3.984, 17.162], [-0.231, 7.986, 17.17], [-3.836, 3.983, 17.157], [-3.783, 7.984, 17.186], [-5.973, 3.985, 18.23], [-5.968, 7.987, 18.177], [-10.043, 3.986, 18.219], [-10.069, 7.989, 18.184], [-8.019, 1.968, 19.332], [-8.019, 6.001, 19.331], [-4.062, 1.997, 19.364], [-4.062, 5.973, 19.364], [-11.968, 1.996, 19.363], [-11.969, 5.975, 19.362], [-2.029, 3.984, 20.223], [-2.001, 7.986, 20.157], [-6.197, 3.985, 20.602], [-6.077, 7.985, 20.51], [-9.859, 3.982, 20.573], [-9.957, 7.982, 20.529], [-0.064, 3.987, 21.603], [-0.068, 7.989, 21.591], [-3.997, 3.987, 21.615], [-3.948, 7.989, 21.578], [-2.026, 1.949, 22.667], [-2.026, 6.024, 22.666], [-10.092, 2.008, 22.726], [-10.09, 5.963, 22.729], [-5.944, 1.991, 22.726], [-5.944, 5.982, 22.729]]}, "structure_relaxed_in_r2scan": {"lattice_angstrom": [[0.0, 8.004, 0.0], [-12.006, 0.0, 0.0], [-0.106, 3.983, 38.801]], "species": ["Si", "Si", "Si", "Si", "Si", "Si", "Si", "Si", "Si", "Y", "Y", "Y", "Y", "Y", "Y", "P", "P", "P", "P", "P", "P", "In", "In", "In", "In", "In", "In", "P", "P", "P", "P", "P", "P", "Ga", "Ga", "Ga", "Ga", "Ga", "Ga", "P", "P", "P", "P", "P", "P", "In", "In", "In", "In", "In", "In", "P", "P", "P", "P", "P", "P", "Ga", "Ga", "Ga", "Ga", "Ga", "Ga", "P", "P", "P", "P", "P", "P", "In", "In", "In", "In", "In", "In", "P", "P", "P", "P", "P", "P", "Ga", "Ga", "Ga", "Ga", "Ga", "Ga", "P", "P", "P", "P", "P", "P", "In", "In", "In", "In", "In", "In", "P", "P", "P", "P", "P", "P", "Ga", "Ga", "Ga", "Ga", "Ga", "Ga", "P", "P", "P", "P", "P", "P", "Y", "Y", "Y", "Y", "Y", "Y", "Si", "Si", "Si", "Si", "Si", "Si", "Si", "Si", "Y", "Y", "Y", "Y", "Y", "Y", "Si", "Si", "Si", "Si", "Si", "Si", "Si", "Si", "Si", "Si", "Y", "Y", "Y", "Y", "Y", "Y", "Si", "Si", "Si", "Si", "Si", "Si", "Si", "Si", "Si", "Si", "Y", "Y", "Y", "Y", "Y", "Y"], "cartesian_positions_angstrom": [[-7.902, 4.005, -16.91], [-7.928, 8.007, -15.14], [-4.02, 4.005, -14.893], [0.075, 4.004, -14.858], [-3.65, 8.006, -14.794], [-0.191, 8.006, -14.804], [-9.599, 4.005, -14.084], [-9.971, 8.008, -13.937], [-5.924, 8.007, -13.886], [-3.948, 2.041, -12.732], [-3.948, 5.969, -12.731], [-8.029, 6.096, -12.772], [-8.03, 1.912, -12.77], [-11.92, 5.99, -12.711], [-11.92, 2.019, -12.711], [-6.022, 4.004, -11.728], [-1.962, 8.007, -11.75], [-1.958, 4.005, -11.687], [-9.968, 4.003, -11.683], [-9.965, -0.0, -11.628], [-5.948, 8.006, -11.566], [-1.986, 1.984, -9.954], [-1.985, 6.025, -9.954], [-6.001, 5.887, -9.921], [-6.002, 2.121, -9.92], [-10.048, 2.048, -9.872], [-10.048, 5.957, -9.871], [-3.993, 5.994, -8.365], [-3.993, 2.013, -8.365], [-8.007, 2.016, -8.35], [-8.007, 5.99, -8.35], [-0.037, 2.008, -8.306], [-0.037, 5.999, -8.305], [-8.004, 8.006, -7.042], [-8.003, 4.004, -7.015], [-4.021, 8.005, -7.058], [-3.994, 4.004, -7.04], [-0.012, 0.001, -7.011], [-12.026, 4.003, -7.005], [-10.003, 8.004, -5.719], [-10.007, 4.002, -5.711], [-6.01, 8.004, -5.723], [-5.996, 4.002, -5.715], [-2.023, 8.004, -5.718], [-2.016, 4.002, -5.699], [-10.005, 6.003, -4.164], [-10.005, 2.001, -4.164], [-6.003, 6.003, -4.164], [-6.003, 2.001, -4.164], [-2.001, 6.003, -4.164], [-2.001, 2.001, -4.164], [-8.004, 6.003, -2.616], [-8.004, 2.001, -2.616], [-4.002, 6.003, -2.616], [-4.002, 2.001, -2.616], [0.0, 6.003, -2.616], [-12.006, 2.001, -2.616], [-8.004, 8.004, -1.308], [-8.004, 4.002, -1.308], [-4.002, 8.004, -1.308], [-4.002, 4.002, -1.308], [0.0, 0.0, -1.308], [-12.006, 4.002, -1.308], [-10.005, 8.004, 0.0], [-10.005, 4.002, 0.0], [-6.003, 8.004, 0.0], [-6.003, 4.002, 0.0], [-2.001, 8.004, 0.0], [-2.001, 4.002, 0.0], [-10.005, 6.003, 1.549], [-10.005, 2.001, 1.549], [-6.003, 6.003, 1.549], [-6.003, 2.001, 1.549], [-2.001, 6.003, 1.549], [-2.001, 2.001, 1.549], [-8.004, 6.003, 3.098], [-8.004, 2.001, 3.098], [-4.002, 6.003, 3.098], [-4.002, 2.001, 3.098], [0.0, 6.003, 3.098], [-12.006, 2.001, 3.098], [-8.004, 8.004, 4.406], [-8.004, 4.002, 4.406], [-4.002, 8.004, 4.406], [-4.002, 4.002, 4.406], [0.0, 0.0, 4.406], [-12.006, 4.002, 4.406], [-10.009, 8.0, 5.713], [-10.007, 3.998, 5.734], [-6.002, 8.001, 5.734], [-6.0, 3.998, 5.713], [-1.999, 8.0, 5.716], [-2.004, 3.998, 5.716], [-2.003, 5.999, 7.268], [-2.003, 1.996, 7.268], [-5.997, 2.01, 7.279], [-5.997, 5.985, 7.279], [-10.014, 1.983, 7.278], [-10.014, 6.012, 7.279], [-8.006, 1.992, 8.825], [-8.005, 5.995, 8.826], [-0.012, 5.993, 8.837], [-3.993, 5.995, 8.838], [-3.993, 1.992, 8.838], [-0.012, 1.993, 8.837], [-7.852, 7.995, 10.124], [-8.157, 3.992, 10.122], [-3.82, 3.992, 10.131], [-0.188, 7.994, 10.128], [-0.029, 3.992, 10.156], [-3.976, 7.994, 10.155], [-5.998, 3.99, 11.481], [-10.024, 7.992, 11.488], [-10.023, 3.99, 11.616], [-5.982, 7.991, 11.617], [-1.989, 3.99, 11.68], [-2.017, 7.992, 11.681], [-8.008, 1.983, 12.649], [-8.008, 5.994, 12.649], [-4.059, 1.973, 12.656], [-11.956, 1.997, 12.652], [-11.956, 5.98, 12.652], [-4.059, 6.004, 12.656], [-10.032, 7.99, 13.803], [-6.0, 3.988, 13.8], [-8.261, 3.988, 14.7], [-7.772, 7.99, 14.718], [-3.793, 3.987, 14.732], [-0.234, 7.989, 14.734], [0.021, 3.987, 14.776], [-4.032, 7.989, 14.791], [-2.004, 1.995, 15.957], [-2.004, 5.979, 15.957], [-10.034, 1.965, 15.976], [-10.034, 6.008, 15.976], [-5.974, 2.0, 15.976], [-5.974, 5.974, 15.977], [-8.018, 3.986, 17.039], [-8.002, 7.988, 17.061], [-0.166, 3.986, 17.122], [-0.222, 7.989, 17.139], [-3.838, 3.986, 17.127], [-3.788, 7.989, 17.146], [-5.966, 3.987, 18.2], [-5.943, 7.989, 18.16], [-10.049, 3.987, 18.186], [-10.08, 7.988, 18.163], [-8.018, 1.967, 19.321], [-8.018, 6.005, 19.321], [-4.074, 1.987, 19.364], [-4.075, 5.986, 19.364], [-11.957, 1.99, 19.358], [-11.957, 5.982, 19.358], [-2.02, 3.986, 20.242], [-2.014, 7.988, 20.293], [-6.132, 3.986, 20.538], [-6.052, 7.988, 20.483], [-9.929, 3.986, 20.52], [-9.967, 7.988, 20.495], [-0.071, 3.986, 21.625], [-0.042, 7.988, 21.59], [-3.972, 3.987, 21.645], [-3.99, 7.989, 21.613], [-2.019, 1.94, 22.69], [-2.019, 6.032, 22.69], [-10.083, 2.012, 22.697], [-10.083, 5.961, 22.696], [-5.974, 2.011, 22.686], [-5.974, 5.962, 22.685]]}}], "notes_on_the_results": {"notes": ["in cells 1 and 2 the two interfaces together are rich in the semiconductor's anions, as the search could choose among a face's endings and add atoms; a real contact with fewer to draw on could have another barrier", "at electron barriers under 0.15 eV the Fermi level is inside r²SCAN's own conduction band, whose electrons may hold the barrier up", "a negative interface energy may mean that the two crystals gain by reacting, or may come from where a free chemical potential was put in its range. The barrier is that of the arrangements found, and another search could give a different one", "the search could add or remove atoms at the chemical potentials given, as if from a reservoir, and the interface energy includes what that gained; had the two crystals been their only source, with pure elements left over or the alloy's proportions shifted, the same cells would give 0.41 J/m², or less if those elements reacted in turn", "along (001) this ordered alloy is a stack of pure planes, and the search tried only three of each face's four endings, so which parent compound's layer meets the contact, and a surplus of up to a plane, may come from that limit or from only a slight preference"]}, "run_times": ["structure search with the learned potential PET-MAD, 3 runs (106 to 169 atoms): 498 to 899 s each on 16 vCPUs (AMD EPYC).", "r²SCAN relaxation in our DFT code, 2 runs (168 to 169 atoms): 114 to 201 s each on 16 vCPUs (AMD EPYC).", "r²SCAN single point in our DFT code (168 atoms): 761 s on 16 vCPUs (Intel Xeon).", "r²SCAN single point in our DFT code (169 atoms): 154 s on 16 vCPUs (AMD EPYC)."]}